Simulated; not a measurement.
{"formula": "Rb3Li(SeO3)2", "space_group": "P-3m1", "property": "relaxed structure and formation energy", "method": {"name": "r²SCAN", "program": "dft", "known_error": "On oxides and halides in our tests, it missed measured formation enthalpies by 0.07 eV per atom and volumes by 1% on average. Its competing phases and elements may have used any of our builds. Put on one zero, their energies agreed within 0.13 meV per atom in nine of ten, but about one magnetic run in fifty ended in another state."}, "notes": ["A learned potential took the relaxation's first steps, and DFT finished it. No distortion of lower symmetry was looked for, except any that an order of spins or orbitals brings, so the crystal may be unstable against one.", "The hull is built from a list of measured and predicted phases of these elements, in the same method. Most of those were relaxed by a learned potential and then loosely by DFT, which in a few left the potential's cell as it was.", "A label such as Rb1 counts that element's sites, in the structure's order.", "The formation energy is relative to bcc Rb, bcc Li, trigonal Se and O₂ molecules.", "Our list of phases has no other structure of this formula, so none was compared.", "The gap in r²SCAN is typically 20 to 30% too narrow, by our tests."], "values": {"formation_energy_eV_per_atom": -1.554, "energy_above_hull_meV_per_atom": 55, "cohesive_energy_eV_per_atom": 3.71, "band_gap_eV": 4.52, "gap_is_direct": false, "least_direct_gap_eV": 4.54, "density_g_per_cm3": 3.86, "volume_Å3_per_atom": 18.57, "magnetic_order": "none", "dimensions_of_bonding": 3, "is_polar": false, "nearest_neighbours_Å": {"Se–O": 1.7, "Li–O": 2.38, "Rb–O": 2.89}, "neighbours": {"Rb1": "6 O at 2.89 Å", "Rb2": "9 O (6 at 2.99 and 3 at 3.02 Å), 5 Se (1 at 3.29, 3 at 3.58 and 1 at 3.99 Å) and 3 Li at 3.62 Å", "Li": "6 O at 2.38 Å [LiO₆ octahedron, angles 87 to 93°]", "Se": "3 O at 1.70 Å and 8 Rb at 3.29 to 3.99 Å", "O": "1 Se at 1.70 Å, 1 Li at 2.38 Å and 4 Rb (1 at 2.89, 2 at 2.99 and 1 at 3.02 Å)"}, "lowest_mixture_of_other_formulas": [{"formula": "Rb2SeO3", "space_group": "C2/m", "share_of_atoms": 0.75, "formation_energy_eV_per_atom": -1.58, "structure_is_by_analogy": true}, {"formula": "Li2SeO3", "space_group": "C2/c", "share_of_atoms": 0.25, "formation_energy_eV_per_atom": -1.698, "structure_is_by_analogy": true}], "energy_above_that_mixture_meV_per_atom": 55}, "structure": {"cell": {"a": 5.945, "c": 7.279}, "sites": [["Rb", "1a", 0, 0, 0], ["Rb", "2d", "1/3", "2/3", 0.3434], ["Li", "1b", 0, 0, 0.5], ["Se", "2d", "1/3", "2/3", 0.7959], ["O", "6i", 0.1833, 0.8167, 0.6994]], "relaxed_in": "r²SCAN", "before_relaxation": {"source": "a calculated one from the Alexandria database", "space_group": "P-3m1", "cell": {"a": 6.063, "c": 7.407}, "sites": [["Rb", "1a", 0, 0, 0], ["Rb", "2d", "1/3", "2/3", 0.3444], ["Li", "1b", 0, 0, 0.5], ["Se", "2d", "1/3", "2/3", 0.7961], ["O", "6i", 0.1833, 0.8167, 0.7009]]}}, "notes_on_the_results": {"notes": ["Through its 6 O, Li shares corners with 6 Se. Through its 3 O, Se shares corners with 3 Li. That count leaves out Rb.", "No moments survive from a start with parallel spins.", "The band gap is indirect, from a point near k = (0.14, 0.06, 0.5) to K. The least direct gap lies at A. Here k is in the reciprocal axes of the conventional cell."]}, "run_times": {"relaxation_and_ground_state": ["The learned potential PET-MAD, first guess at the structure, which DFT may not use (12 atoms): 15 s on 4 vCPUs (AMD EPYC).", "r²SCAN single point, 2 runs (12 atoms): 4 s (4×4×4 k-mesh, spin-polarised) and 5 s (240 k-points) on 4 vCPUs (AMD EPYC).", "r²SCAN relaxation (12 atoms, 4×4×4 k-mesh, 5 steps): 5 s on 4 vCPUs (AMD EPYC).", "r²SCAN single point with band energies, 2 runs (12 atoms, 4×4×4 k-mesh): 5 s (bands at 18 k-points) and 7 s (bands at 40 k-points) on 4 vCPUs (AMD EPYC).", "Together these used 2.7 vCPU-minutes."]}}